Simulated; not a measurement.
{"material": "amorphous Al₂O₃", "defect": "Ca in place of Al", "method": "These results are calculated by density functional theory, in the hybrid HSE06 unless a key names another functional. The film is modelled by 6 periodic cells, with no surface, which were chosen from 8 for a low energy and a wide gap. First the learned potential PET-MAD-S 1.6 quenched them from the melt at about 60 K/ps, with springs to keep hot anions from pairing. r²SCAN then aged each by keeping whichever of over 100 local disturbances lowered it, and r²SCAN+rVV10 relaxed it to zero stress. Plain r²SCAN then relaxed its atoms once more. Each site is a random Al atom of a cell. The film only relaxes about the defect, and isn't melted or annealed with it, so an impurity that was there during growth may be bonded otherwise. Our plane-wave PAW DFT code relaxed each charge at fixed volume and spin, first in r²SCAN (500 eV) from distorted starts and from the neighbouring charges' structures, and then in HSE06 (450 eV) from the best of those, at the k-point (¼, ¼, ¼), with Γ too for the band edges. Spin–orbit coupling and zero-point motion are left out. Charged cells have Kumagai and Oba's correction, and vertical levels that of Gake et al., both in our own code, with the film's dielectric constants from perturbation theory in r²SCAN, at Γ in one to three of its cells.", "known_error": "In our tests, mostly on vacancies, H and main-group guests in oxides and nitrides, a site's thermodynamic level in HSE06 moved by 0.05 eV in VASP at the same structures (root mean square), by 0.2 in a cell four times as large, and by 0.2 with 60% more starts, which moved a mean of six sites by 0.1. Most hardly moved, and a few by 1 eV or more. Those starts moved HSE06's vertical levels by 0.4 eV, and formation energies in both HSE06 and r²SCAN by 0.2, apart from two sites in Si₃N₄. Where we compared them, HSE06's gaps of such cells lay from about 1.5 eV under measured ones (SiO₂ and AlN) to about 1 over (Nb₂O₅), so whether a level near an edge is in a real film's gap isn't settled.", "check_against_measurements": "In HSE06, eleven vertical levels in amorphous oxides were 0.9 eV from measured absorption, photoemission and detrapping energies (root mean square), which misses our bar of 0.6, though an absorption also has the attraction that these leave out. The error in a change was 1.2 eV, against 2.1 for predicting none. HSE06's thermodynamic levels in two silicate glasses failed against redox potentials in melts: under 80% of pairs were in order, and changes were worse than predicting none. A melt compensates each charge and these cells don't, and the errors follow the defect's charge, by about 1 eV for each unit.", "definitions": "A level is the Fermi level at which two relaxed charges are equal in energy, whatever barrier lies between them. A vertical level keeps the atoms of its first charge, and has no attraction between electron and hole. Each method's edges are its own highest filled and lowest empty levels of the same cell with nothing added. They can be tail states, and they and the film's own traps can lie on the miscoordinated atoms that a fast quench leaves. U is the level at which a charge gains an electron less that at which it loses one. It is given only at sites where every carrier is on or beside the defect, and the spin on the Ca changes in both steps with no bond between anions made or broken, so its mean needn't be the difference of the mean levels. A carrier counts as spread if under about half of it lies in a sphere of 15 atoms' volume. So small a cell can't hold a shallow, hydrogen-like state. A state with no unpaired electron is spin-restricted. Each method has its own state of each charge, which is the lowest that it found, except that one with a spread carrier has to be 0.7 eV lower to count, and one with a carrier trapped elsewhere 0.5 eV. Charges that weren't tried can be lower, as the film itself can trap further carriers. A bond is any contact within 0.45 Å of the covalent radii's sum that no third atom bridges at over 80°. Formation energies have the Fermi level at the method's own valence edge, and exchange atoms with fcc Ca and fcc Al. They leave out what the glass itself gained, where undoing the defect shows a gain. If the Ca held all the change, its formal valence would be the charge plus 3. An atom's spin or share is that in its Voronoi cell.", "charges_tried": ["0", "−1"], "site": "3 of 6", "place_angstrom": [2.71, 10.08, 2.18], "bonds_of_the_Al_that_was_there_in_r2scan": "O at 1.68, O at 1.76, O at 1.77, O at 1.81 Å", "the_host_cells_atoms_by_number_of_bonds_in_r2scan": {"Al": {"4": 24, "5": 19, "6": 1}, "O": {"2": 4, "3": 59, "4": 3}}, "structure_before_relaxing_made_from_the_r2scan_host": {"lattice_angstrom": [[10.36, -0.039, 0.271], [-0.034, 10.699, -0.003], [0.277, 0.0, 10.578]], "positions_angstrom": {"Al1": [6.64, 3.49, 2.89], "Al2": [4.87, 0.6, 7.61], "Al3": [2.27, 4.06, 1.76], "Al4": [3.29, 3.56, 9.6], "Al5": [0.26, 8.84, 6.88], "Al6": [3.86, 2.22, 3.16], "Al7": [3.17, 7.87, 3.93], "Al8": [5.97, -0.2, 2.23], "Al9": [10.06, 8.43, 10.14], "Al10": [8.07, 2.17, 9.55], "Al11": [4.71, -0.04, 4.65], "Al12": [8.14, 10.13, 8.16], "Al13": [0.46, 6.26, 5.13], "Al14": [3.46, 5.35, 4.43], "Al15": [5.37, 5.02, 0.51], "Al16": [1.55, 4.8, 7.58], "Al17": [7.13, 4.72, 5.48], "Al18": [10.1, 0.79, 10.67], "Al19": [1.89, 7.46, 0.78], "Al20": [8.29, 7.27, 4.02], "Al21": [7.85, 9.95, 4.78], "Al22": [5.95, 6.98, 3.01], "Al23": [2.87, 0.37, 9.79], "Al24": [0.23, 5.87, 2.11], "Al25": [1.54, 1.74, 7.71], "Al26": [4.91, 2.13, 0.48], "Al27": [2.73, 7.64, 8.69], "Al28": [7.89, 6.03, 0.9], "Al29": [6.01, 8.45, 6.64], "Al30": [8.56, 1.35, 2.71], "Al31": [9.77, 3.57, 4.16], "Al32": [2.48, 9.98, 6.29], "Al33": [5.62, 10.11, 9.77], "Al34": [0.95, 1.42, 2.79], "Al35": [4.57, 7.96, 0.97], "Al36": [9.54, 3.67, 7.27], "Al37": [4.51, 5.61, 7.4], "Al38": [10.14, 9.27, 2.44], "Al39": [4.81, 3.06, 5.75], "Al40": [7.15, 7.49, 9.43], "Al41": [9.93, 0.85, 5.75], "Al42": [10.46, 4.06, 10.46], "Al43": [6.22, 3.58, 8.28], "O44": [9.73, 6.1, 3.99], "O45": [8.01, 3.18, 8.09], "O46": [0.76, 10.31, 5.93], "O47": [9.71, 9.16, 8.56], "O48": [5.12, 10.07, 6.33], "O49": [7.03, 6.0, 4.34], "O50": [5.39, 2.39, 2.24], "O51": [5.5, 8.72, 2.36], "O52": [8.98, 8.91, 3.73], "O53": [2.1, 6.56, 4.51], "O54": [1.24, 0.91, 9.28], "O55": [1.8, 3.81, 10.6], "O56": [6.08, 3.57, 4.6], "O57": [1.96, 5.85, 1.54], "O58": [8.75, 4.0, 5.64], "O59": [3.99, 3.88, 0.65], "O60": [2.33, 10.07, 0.54], "O61": [8.89, 0.64, 4.27], "O62": [9.52, 5.29, 1.0], "O63": [4.83, 7.33, 7.3], "O64": [8.72, 0.54, 9.47], "O65": [9.81, 9.76, 0.74], "O66": [3.24, 9.4, 4.8], "O67": [7.5, 0.5, 1.72], "O68": [6.82, 5.84, 10.0], "O69": [4.52, 6.76, 4.11], "O70": [0.61, 4.18, 2.72], "O71": [6.48, 0.24, 8.48], "O72": [6.27, 4.9, 6.99], "O73": [6.35, -0.06, 4.04], "O74": [3.4, 4.04, 3.31], "O75": [10.36, 2.04, 7.15], "O76": [5.26, 6.37, 12.15], "O77": [8.5, 10.51, 6.46], "O78": [2.94, 0.8, 7.09], "O79": [3.82, 1.87, 9.85], "O80": [7.62, 7.09, 2.31], "O81": [2.41, 2.12, 2.14], "O82": [4.13, 1.72, 4.85], "O83": [1.13, 10.33, 2.92], "O84": [2.72, 6.01, 7.96], "O85": [10.08, 7.45, 6.29], "O86": [6.79, 4.61, 1.56], "O87": [3.88, 4.59, 5.97], "O88": [6.04, 8.53, 10.32], "O89": [5.19, 0.34, 0.63], "O90": [4.09, 0.24, 2.92], "O91": [7.08, 8.35, 5.21], "O92": [0.41, 2.14, 4.32], "O93": [2.04, 8.68, 7.39], "O94": [2.98, 8.29, 2.2], "O95": [10.09, 1.34, 1.84], "O96": [8.33, 3.04, 3.17], "O97": [6.45, 2.78, 9.97], "O98": [4.09, 10.17, 8.88], "O99": [7.21, 8.49, 7.98], "O100": [10.36, 4.52, 8.72], "O101": [8.67, 7.4, 10.3], "O102": [3.35, 7.56, -0.3], "O103": [0.7, 4.76, 6.04], "O104": [5.34, 2.32, 7.24], "O105": [2.33, 3.29, 8.04], "O106": [1.25, 7.65, 9.76], "O107": [4.68, 4.48, 8.83], "O108": [9.48, 2.62, 10.47], "O109": [10.73, 7.66, 2.03], "Ca110": [2.71, 10.08, 2.18]}}, "gap_in_hse06_ev": 5.53, "gap_in_r2scan_ev": 4.41, "levels": [{"charges": "0/−1", "above_valence_edge_in_hse06_ev": 1.48, "below_conduction_edge_in_hse06_ev": 4.04, "above_valence_edge_in_r2scan_ev": 0.68, "notes_on_hse06": ["Here the spin changes on the atoms beside the Ca, and hardly on the Ca itself."]}], "vertical_levels": [{"from_charge": "0", "to_charge": "−1", "above_valence_edge_in_hse06_ev": 3.16, "below_conduction_edge_in_hse06_ev": 2.37}], "states_in_hse06": [{"charge": "0", "unpaired_electrons": 1, "carriers": "on or beside the defect", "lowest_of_the_charges_tried_at_fermi_levels": "below 1.48 eV", "formation_energy_in_r2scan_ev": 3.41, "bonds_of_the_added_Ca": "O at 2.14, O at 2.20, O at 2.25, O at 2.28, O at 2.38, O at 2.46 Å", "atoms_with_most_spin": [{"atom": "O60", "spin": 0.82, "from_the_added_atom_angstrom": 2.3, "bonds": "Al at 1.79, Ca at 2.25 Å"}, {"atom": "O102", "spin": 0.1, "from_the_added_atom_angstrom": 3.6, "bonds": "Al at 1.80, Al at 1.84, Al at 1.86 Å"}], "unpaired_electrons_tried_in_either_method": [1], "starts": {"HSE06": 3, "r²SCAN": 9}, "largest_force_ev_per_angstrom": 0.025, "relaxed_positions_of_atoms_that_moved_over_0.15_angstrom": {"Al2": [5.31, 0.61, 7.58], "Al7": [3.18, 8.01, 3.78], "Al12": [8.3, 10.1, 8.2], "Al23": [2.92, 0.41, 9.16], "Al25": [1.4, 1.85, 7.75], "Al33": [5.77, 10.15, 9.81], "O48": [5.32, 10.1, 6.33], "O54": [1.22, 1.07, 9.33], "O60": [2.11, 9.72, -0.4], "O64": [8.86, 0.52, 9.51], "O71": [6.74, 0.37, 8.6], "O78": [2.74, 0.73, 7.32], "O90": [4.34, 0.39, 3.02], "O94": [2.99, 8.29, 2.01], "O98": [4.39, 10.27, 8.75], "O106": [1.18, 7.42, 9.76], "Ca110": [2.84, 10.52, 1.57]}}, {"charge": "−1", "unpaired_electrons": 0, "lowest_of_the_charges_tried_at_fermi_levels": "above 1.48 eV", "formation_energy_in_r2scan_ev": 4.08, "correction_included_in_hse06_ev": 0.11, "bonds_of_the_added_Ca": "O at 2.23, O at 2.23, O at 2.25, O at 2.30, O at 2.47, O at 2.48 Å", "unpaired_electrons_tried_in_either_method": [0], "starts": {"HSE06": 1, "r²SCAN": 7}, "largest_force_ev_per_angstrom": 0.033, "relaxed_positions_of_atoms_that_moved_over_0.15_angstrom": {"Al2": [5.49, 0.66, 7.48], "Al7": [3.17, 8.02, 3.77], "Al12": [8.36, 10.11, 8.2], "Al16": [1.56, 4.95, 7.63], "Al19": [1.91, 7.29, 0.8], "Al23": [2.94, 0.32, 9.09], "Al25": [1.4, 1.9, 7.8], "Al27": [2.66, 7.86, 8.89], "O48": [5.46, 10.14, 6.24], "O54": [1.26, 1.08, 9.35], "O60": [2.39, 9.53, -0.62], "O63": [5.05, 7.32, 7.28], "O64": [8.94, 0.53, 9.48], "O71": [6.84, 0.42, 8.61], "O78": [2.67, 0.76, 7.28], "O84": [2.74, 6.17, 7.94], "O90": [4.29, 0.35, 2.96], "O91": [7.22, 8.3, 5.24], "O94": [2.98, 8.28, 2.0], "O98": [4.49, 10.4, 8.56], "O102": [3.38, 7.22, -0.29], "O106": [1.17, 7.41, 9.82], "Ca110": [2.79, 10.48, 1.37]}}]}